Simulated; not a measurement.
{"formula": "CaCu3Rh4O12", "space_group": "Im-3", "property": "Bader charges", "method": {"name": "r²SCAN, with Bader's analysis of the density", "program": "our DFT code", "known_error": "In our tests on over 100 crystals, our DFT code's and VASP's mean charges of an element differed by 0.01 e in the median, and by about 0.3 e at most, in perchlorates, where our DFT code's match a calculation with all the electrons."}, "notes": ["A Bader charge is not an oxidation state: in a salt it's usually smaller, and in an alloy it also counts how the atoms share the space.", "Our own script averages the atoms' charges, and gives any maximum of the density on a bond between two like atoms of a non-metal or metalloid to those atoms.", "Electrons between the atoms, as in an electride, count as an atom's unless the density has a maximum there.", "The remaining notes are on the crystal's structure and ground state.", "The measured crystal that matches it was made under high pressure, and may be only metastable at normal pressure.", "r²SCAN binds monovalent Cu in oxides too weakly against divalent Cu and the metal, by about 0.1 eV for each Cu atom in our test against measurement. So it makes Cu₂O unstable against CuO and Cu, though the real one is stable.", "Without a U, r²SCAN can turn an insulating oxide or halide with moments into a metal.", "r²SCAN can give a metal moments that are too large, or that the real one lacks, and can choose the wrong order."], "caution": "The crystal's structure or ground state is in some doubt; see the notes after the results.", "structure": {"cell": {"a": 7.387}, "sites": [["Ca", "2a", 0, 0, 0], ["Cu", "6b", 0, 0.5, 0.5], ["Rh", "8c", 0.25, 0.25, 0.25], ["O", "24g", 0, 0.1672, 0.3108]], "relaxed_in": "r²SCAN", "starting_structure": "a measured one from the Crystallography Open Database"}, "values": {"mean_charges_e": {"Ca": 1.63, "Cu": 1.28, "Rh": 1.56, "O": -0.98}, "mean_basin_volumes_Å3": {"Ca": 10.9, "Cu": 9.0, "Rh": 10.8, "O": 10.0}}, "ground_state": {"method": "r²SCAN", "program": "our DFT code", "energy_above_hull_meV_per_atom": 9, "magnetic_order": "ferromagnetic"}, "notes_on_the_results": {"notes": ["The remaining notes are on the crystal's structure and ground state.", "The Rh ions lie on a symmetry axis and, by a rough count from the net moment, may have their d level partly filled. Uniform strains that split it led to no clearly lower state, but no run started from a Jahn–Teller distortion that alternates from ion to ion. So r²SCAN could have missed a gap that needs such a distortion, or an order of the orbitals or charges."]}, "run_times": {"this_property": ["Our DFT code, r²SCAN single point with Bader charges (20 atoms, 8×8×8 k-mesh, spin-polarised): 28 s on 16 vCPUs (AMD EPYC)."]}}